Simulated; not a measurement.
{"property": "adsorption energy", "adsorbate": "CF3", "adsorbate_name": "trifluoromethyl radical", "adsorbate_formula": "CF3", "surface": "Ir(111), with a quarter layer of O in fcc hollows (2×2)", "series": ["Adsorption of CFx on Ir(111), with a quarter layer of O in fcc hollows (2×2), changing the number of F"], "definition": "The energy of the slab with one adsorbate, less those of the relaxed clean slab and the free adsorbate, so that a negative one means binding. It has no zero-point, thermal or spin–orbit term.", "method": "Plane-wave PAW DFT, with a dipole correction and Gaussian smearing of 0.2 eV, extrapolated to none. r²SCAN+rVV10 relaxed the slabs at a cutoff of 570 eV with a shifted 2×2 mesh, and their energies are single points with a shifted 3×3 mesh. rev-vdW-DF2 and vdW-DF2 each relaxed the lowest structure and its references again, with no search of its own (so a looser form may be lower in it) and with the slab scaled to its own lattice, at 510 eV (570 for vdW-DF2). The free adsorbate is in a box, at Γ with 0.01 eV of smearing. The DFT code's cutoffs are the middle of a smooth edge, and its single points have its search for lower electronic states. The slab's runs have no spin, and that with the adsorbate was tested for a magnetic state.", "slab": "The slab was cut from the bulk crystal, with 4 atomic layers. The lowest 2 are held at the bulk's places. Its cell has 64 Ir and 4 O, and one adsorbate on one side, which is 0.98 per nm².", "search": "The learned potential PET-MAD with D3 and another learned potential proposed poses from 208 starts and 48 further moves. DFT took a few steps in 10 trials, and went on to relax 4. The search was for the whole molecule, and didn't look for its reactions, whose products may lie much lower. Starts were put in contact, so a barrier may lie between the gas and a structure here.", "known_errors": "This sort of face wasn't checked against measurements. On others r²SCAN+rVV10 mostly bound small adsorbates too strongly, with mean errors of 23% for atoms, radicals and CO on bare metals, 31% for other molecules there and 41% on bare conducting compounds. Against the RPA on its own structures, on Cu, Ru, Mo and TiN, r²SCAN+rVV10 bound molecules more strongly by 0.42 eV on average (44%, in 38 cases), and atoms and radicals by 0.45 eV (12%, in 17). rev-vdW-DF2 did so by 21% and 13%. In 70 random cases, two searches that were at least as thorough as this one differed by over 0.05 eV in five (by up to 1.2 eV, or about 50%), and in a sixth only one of them found a minimum with the molecule whole. So a lower structure is missed in a few per cent or more. In 25 cases, 1.3 to 2 times the area moved the energy by 0.02 eV on average (1%), and 0.19 at most. On ten metallic faces two more held layers moved CO's and O's energies by 0.06 eV on average (2%), and by 0.13 at most. ", "adsorption_energy_eV": {"r²SCAN+rVV10": -2.56, "rev-vdW-DF2": -2.39, "vdW-DF2": -2.05}, "agreement": "The 3 functionals agree on the sign. They span 0.51 eV, or 20% of r²SCAN+rVV10's value.", "in_r²SCAN+rVV10": {"geometry": {"about": "A bond here is a distance within 0.4 Å of the sum of two covalent radii, or 0.3 Å with H.", "binding": "Its C is bonded to 1 O of the surface; 1 of its F is bonded to 1 Ir of the surface. Within the slab 2 Ir–O bonds opened.", "bonds_to_the_surface": {"adsorbate C (which had bonds to 3 F) to surface O (which had bonds to 3 Ir)": {"ang": [1.27], "bond_index_ICOBI": [1.27]}, "adsorbate F (which had bonds to 1 C) to surface Ir": {"ang": [2.34], "bond_index_ICOBI": [0.11]}}, "height_of_its_lowest_F_over_the_outermost_O_ang": 0.83, "its_most_changed_bonds_free_and_adsorbed_ang": {"C–F": [[1.32, 1.459], [1.32, 1.369], [1.32, 1.325]]}, "angles_free_and_adsorbed_deg": {"at its bonded C": [[111.2, 111.2, 111.2], [101.9, 103.5, 107.0]]}, "largest_move_in_the_slab_but_for_H_ang": {"O": 1.86}, "shortest_distance_to_its_periodic_images_ang": 8.69}, "parts_of_the_energy_eV": {"straining_the_slab": 2.35, "straining_the_adsorbate": 0.6, "joining_the_two_in_those_shapes": -5.51}, "rVV10's_term_within_the_whole_eV": -0.27, "bader_charges_e": {"net_on_the_adsorbate's_atoms": 0.54, "at_its_closest_bonds_before_and_after": {"adsorbate C (which had bonds to 3 F)": [1.99, 2.47], "surface O (which had bonds to 3 Ir)": [-0.83, -1.18], "adsorbate F (which had bonds to 1 C)": [-0.66, -0.61], "surface Ir": [-0.06, 0.09]}}, "dipole_of_the_free_adsorbate_debye": 0.27, "work_function_clean_and_covered_eV": [5.76, 6.05], "d_band_centre_of_the_clean_site_from_the_fermi_level_eV": {"Ir": -2.27}, "moments_muB": {"free_adsorbate": 1.0, "clean_slab": 0.0, "slab_with_the_adsorbate": 0.0, "of_which_on_the_adsorbate_by_hirshfeld": 0.0}, "vibrations": {"about": "Harmonic and unscaled. The slab is fixed but for atoms bonded to the adsorbate (unless 6.5 or more times as heavy as their partner), so some modes are partly the slab's. The zero-point change is with all of it fixed. The adsorbed list has only modes with over 12% of their kinetic energy on the adsorbate. Modes against the surface are rough, and those under 100 cm⁻¹ aren't listed.", "free_per_cm": [1230, 1227, 1079, 700, 505, 505], "adsorbed_per_cm": [1361, 1135, 919, 785, 638, 618, 522, 449, 421, 254, 166, 129], "change_of_zero_point_energy_on_adsorption_eV": 0.06}, "other_relaxed_structures": [{"binding": "Its C is bonded to 1 Ir of the surface.", "closest_bonds": ["adsorbate C (which had bonds to 3 F) to surface Ir, 2.07 Å"], "energy_from_the_same_zero_eV": -2.51}, {"binding": "Its C is bonded to 1 O of the surface; 1 of its F is bonded to 1 Ir of the surface. Within the slab 2 Ir–O bonds opened.", "closest_bonds": ["adsorbate C (which had bonds to 3 F) to surface O (which had bonds to 3 Ir), 1.28 Å", "adsorbate F (which had bonds to 1 C) to surface Ir, 2.31 Å"], "energy_from_the_same_zero_eV": -2.51}], "structure": {"about": "In Å, from the slab's nearest atom, with z along the outward normal.", "cell_ang": [[10.844, 0.0, 0.0], [-5.422, 9.391, 0.0], [0.0, 0.0, 25.0]], "adsorbate": ["C -0.04 -1.09 0.66", "F -1.08 -2.00 0.21", "F 1.08 -1.88 0.58", "F -0.30 -0.93 1.95"], "nearest_atoms_of_the_slab": ["O 0.00 0.00 0.00", "Ir -1.21 -2.28 -2.11", "Ir 1.51 -2.32 -2.14", "Ir 0.14 0.06 -2.07", "O -3.94 -0.74 -0.83", "Ir -2.57 0.10 -2.08", "O -1.24 -5.40 -0.83", "Ir -3.95 -2.35 -2.06", "Ir 0.18 -4.63 -2.06", "Ir -2.65 -4.60 -2.05", "Ir 2.87 0.07 -2.14"]}}, "as_the_other_functionals_relaxed_it": {"rev-vdW-DF2": {"lattice_longer_by_percent": 0.6, "binding": "Its C is bonded to 1 O of the surface. Within the slab 2 Ir–O bonds opened.", "bond_from_its_C_to_O_ang": 1.29}, "vdW-DF2": {"lattice_longer_by_percent": 4.0, "binding": "Its C is bonded to 1 O of the surface. Within the slab 2 Ir–O bonds opened.", "bond_from_its_C_to_O_ang": 1.29}}, "orbital_levels_from_the_vacuum_eV": {"about": "An empty level within 1.2 eV of the vacuum is left out.", "r²SCAN+rVV10": {"free_adsorbate": {"highest_filled": -6.77, "lowest_empty": -2.92}}}, "runs_below": "They are those on the slab with its adsorbate, and any that ran out of memory. The references' had like inputs, and are left out with their warnings. The first steps were stopped after six on purpose, which the DFT code can call a failure.", "run_times": ["relaxations with a learned potential, and not DFT (72 atoms): 11 s on one shared H100.", "search for poses with the learned potential PET-MAD-S 1.6.0 and D3 (72 atoms): 602 s on 16 vCPUs (Intel Xeon).", "r²SCAN+rVV10 first steps from several poses in the DFT code, 3 runs (72 atoms): 1,075 to 1,277 s each on 8 vCPUs (AMD EPYC, Intel Xeon).", "r²SCAN+rVV10 relaxation, 3 runs (72 atoms): 235 to 791 s each on 8 vCPUs (AMD EPYC, Intel Xeon).", "r²SCAN+rVV10 forces at displaced structures, for vibrations, in the DFT code (72 atoms): 2,783 s on 8 vCPUs (Intel Xeon).", "r²SCAN+rVV10 single point (72 atoms): 1,303 s on 16 vCPUs (AMD EPYC).", "r²SCAN+rVV10 single point, 2 runs (72 atoms): 374 to 594 s each on 8 vCPUs (AMD EPYC, Intel Xeon).", "rev-vdW-DF2 relaxation (72 atoms): 501 s on 8 vCPUs (Intel Xeon).", "rev-vdW-DF2 single point (72 atoms): 236 s on 8 vCPUs (Intel Xeon).", "vdW-DF2 relaxation (72 atoms): 496 s on 8 vCPUs (AMD EPYC).", "vdW-DF2 single point (72 atoms): 385 s on 8 vCPUs (Intel Xeon)."]}